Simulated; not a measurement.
{"formula": "AgZn", "space_group": "Pm-3m", "property": "lattice thermal conductivity", "of": {"temperature_K": 300}, "method": {"name": "the phonons' Boltzmann equation with three-phonon, four-phonon and isotope scattering but none by electrons, and wave-like tunnelling between branches, on forces from r²SCAN", "program": "The DFT code, phono3py 4.13 and FourPhonon 1.3, with our own scripts for the force constants", "known_error": "In our tests near 300 K, some in PBEsol, crystals that were too anharmonic for this method or had imaginary modes came out at 0.3 to 4 times the measured value."}, "notes": ["In r²SCAN the crystal has no gap, or one of under 0.1 eV. Heat that electrons carry, which is most of a good metal's, is left out, and so is their scattering of phonons. In our test, InAs, InSb and black phosphorus, whose calculated gaps are under 0.1 eV, came within 13% of their measured conductivities. Cu, TiC and θ-TaN came within 15% of the lattice's part in published calculations that have that scattering, but W was 4 times as high. Al was about 2 to 3.5 times as high as published even without it.", "The supercells' electrons are smeared by 0.2 eV, which weakens any anomaly that comes from the Fermi surface.", "Wavevectors q are in the reciprocal axes of the conventional cell.", "The remaining notes are on the crystal's structure and ground state.", "A real form can lie above another if it is made at high pressure or temperature. DFT can also misrank two forms, as r²SCAN puts rutile above anatase, and hcp Co above bcc."], "caution": "Some of these results are doubtful; see the notes after them.", "values": {"conductivity_W_per_m_K": null}, "structure": {"cell": {"a": 3.141}, "sites": [["Ag", "1a", 0, 0, 0], ["Zn", "1b", 0.5, 0.5, 0.5]], "relaxed_in": "r²SCAN", "starting_structure": "a measured one from the Crystallography Open Database"}, "ground_state": {"method": "r²SCAN", "program": "dft", "energy_above_hull_meV_per_atom": 17, "magnetic_order": "none"}, "notes_on_the_results": {"notes": ["The conductivity isn't settled, since at 300 K the calculated widths of its phonons are on average 14.0% of their frequencies, and we trust this perturbation theory only up to 8%. The fitted force constants give no imaginary phonon.", "The solution itself came to 1.53 W/(m K), as a mean over directions. That and the figures below may be far off, and count as no values. In our tests, crystals that were too anharmonic mostly came out at 0.4 to 0.9 times their measured conductivities, but CuI at 4 times. The force constants were fitted to the forces in 72 randomly displaced supercells, without the long-range forces of Born charges, which need a gap.", "The heat capacity is 2.60 MJ/(m³ K). In displacements as large as classical thermal motion's, the cubic forces are 27% of the harmonic ones. The strongest bonds set that figure, which says little of a loosely held atom. Over all the modes, most of which carry little heat, the phonons' widths are on average 14.0% of their frequencies. Four-phonon collisions make 23% of the scattering of those that carry the heat.", "Half of the heat is carried by phonons below 56 cm⁻¹, and nine tenths below 143, in a spectrum that reaches 181. Half is carried by free paths of over 1.9 nm, in modes that hold 6.0% of the heat capacity. Half is carried by phonons that are faster than 2.3 km/s, and half by those that live longer than 0.82 ps. These medians follow whichever modes still carry the heat, so more scattering can raise them.", "By frequency, in steps of 20 cm⁻¹ from zero, the shares of the heat are 11, 18, 26, 19, 11, 2, 2 and 8%, with 3% above 160. By branch, counted from the lowest at each wavevector, they are 32, 31, 23, 3, 8 and 2%.", "These are the 8 modes with the largest shares of the heat on this mesh of 9,261 wavevectors, each with its number of equivalent wavevectors, its frequency, speed and lifetime, and their joint share: branch 3 at q = (1/21, 1/21, 0), ×12, 31 cm⁻¹, 4.2 km/s, 6.2 ps, 2.2%; branch 3 at q = (1/21, 0, 0), ×6, 18 cm⁻¹, 3.5 km/s, 15 ps, 2.2%; branch 1 at q = (1/21, 0, 0), ×6, 13 cm⁻¹, 2.6 km/s, 28 ps, 2.1%; branch 2 at q = (1/21, 0, 0), ×6, 13 cm⁻¹, 2.6 km/s, 28 ps, 2.1%; branch 2 at q = (1/21, 1/21, 0), ×12, 18 cm⁻¹, 2.5 km/s, 15 ps, 1.9%; branch 3 at q = (2/21, 1/21, 1/21), ×24, 53 cm⁻¹, 4.1 km/s, 3.7 ps, 1.9%; branch 3 at q = (2/21, 1/21, 0), ×24, 46 cm⁻¹, 4.0 km/s, 3.5 ps, 1.7%; branch 2 at q = (2/21, 1/21, 0), ×24, 29 cm⁻¹, 2.4 km/s, 6.2 ps, 1.1%. The modes nearest Γ also stand for the longer waves that the mesh misses, so their shares, and those of the lowest frequencies, depend on the mesh. The four-phonon rates are sampled at random, so the lifetime and share of a mode that is scattered mostly that way can be far off.", "It would be 32% higher without four-phonon scattering, the same with one isotope of each element, and 5% lower by relaxation times, which treat every collision as resisting the flow. Tunnelling between modes gives 11% of it, or 0.16 W/(m K), which is left out of the shares of the heat above. Tunnelling isn't calculated again for any figure in grains, with one isotope or without four-phonon scattering. Our own correction for the longest sound waves, which phono3py's mesh samples poorly, gives 4% of the conductivity. In grains of 100 nm, whose walls scatter every phonon, it is 1.43 W/(m K), or 93% as much.", "At 300 K its phonons are strongly damped. Heat then also shifts their frequencies, which is left out, and can change the value by a third or more.", "A separate calculation of its harmonic spectrum, by frozen waves, found no imaginary mode at its own wavevectors.", "The remaining notes are on the crystal's structure and ground state.", "Another structure of this formula, one from the Materials Project in space group Pm, lies 8 meV per atom below the crystal."]}, "run_times": {"this_property": ["Drawing of randomly displaced supercells: 1 s on 4 vCPUs (AMD EPYC).", "r²SCAN single point, 74 runs: from 10 s (18 atoms, 72 k-points) to 85 s (30 atoms, 100 k-points) on 16 vCPUs, summing to 33 min.", "r²SCAN single point, 2 runs (16 atoms, 72 k-points): 26 to 29 s each on 4 vCPUs (AMD EPYC).", "phono3py and FourPhonon, phonon Boltzmann transport with three-phonon scattering and randomly sampled four-phonon processes, after a fit of force constants to given forces (2 atoms, 9,261 three-phonon q-points): 2.8 min on 16 vCPUs (AMD EPYC).", "Together these used 9.7 vCPU-hours."]}}